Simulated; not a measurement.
{"formula": "C7H6Br2N4Zn", "space_group": "P2_1/c", "property": "Bader charges", "method": {"name": "r²SCAN+rVV10, with Bader's analysis of the density", "program": "our DFT code", "known_error": "In our tests on over 100 crystals, our DFT code's and VASP's mean charges of an element differed by 0.01 e in the median, and by about 0.3 e at most, in perchlorates, where our DFT code's match a calculation with all the electrons."}, "notes": ["Sites are numbered by element in the order of the structure's list, and are given only where an element's atoms differ by 0.05 e or more.", "A Bader charge is not an oxidation state: in a salt it's usually smaller, and in an alloy it also counts how the atoms share the space.", "Our own script averages the atoms' charges, and gives any maximum of the density on a bond between two like atoms of a non-metal or metalloid to those atoms.", "The remaining notes are on the crystal's structure and ground state.", "The gap in r²SCAN+rVV10 is typically 20 to 30% too narrow, by our tests."], "values": {"mean_charges_e": {"Zn": 1.13, "C": 0.52, "N": -1.09, "H": 0.14, "Br": -0.64}, "charges_of_unlike_sites_e": {"C1": 1.09, "C2": 0.59, "C3": 0.01, "C4": 0.0, "C5": 0.38, "C6": 1.06, "C7": 0.52, "N1": -0.87, "N2": -1.36, "N3": -1.38, "N4": -0.74, "H1": 0.13, "H2": 0.18, "H3": 0.11, "H4": 0.11, "H5": 0.19, "H6": 0.11}, "mean_basin_volumes_Å3": {"Zn": 12.8, "C": 9.9, "N": 13.2, "H": 6.0, "Br": 40.4}}, "structure": {"cell": {"a": 6.686, "b": 18.111, "c": 8.531, "beta": 101.78}, "sites": [["Zn", "4e", 0.1073, 0.1383, 0.3295], ["C", "4e", 0.2772, 0.1141, 0.0314], ["C", "4e", 0.3025, 0.1333, 0.6739], ["C", "4e", 0.325, 0.582, 0.863], ["C", "4e", 0.3519, 0.5984, 0.7098], ["C", "4e", 0.4586, 0.1244, 0.807], ["C", "4e", 0.4821, 0.6963, 0.4367], ["C", "4e", 0.4872, 0.5915, 0.9908], ["N", "4e", 0.2863, 0.1471, 0.1693], ["N", "4e", 0.3297, 0.1164, 0.5273], ["N", "4e", 0.4218, 0.1433, 0.9601], ["N", "4e", 0.4377, 0.1994, 0.1903], ["H", "4e", 0.1561, 0.1565, 0.6849], ["H", "4e", 0.175, 0.0701, 0.9812], ["H", "4e", 0.1808, 0.5611, 0.8836], ["H", "4e", 0.2309, 0.591, 0.605], ["H", "4e", 0.3576, 0.7295, 0.4609], ["H", "4e", 0.4703, 0.5794, 0.1117], ["Br", "4e", 0.0465, 0.7489, 0.1158], ["Br", "4e", 0.1277, 0.5413, 0.2637]], "relaxed_in": "r²SCAN+rVV10", "starting_structure": "a measured one from the Crystallography Open Database"}, "ground_state": {"method": "r²SCAN+rVV10", "program": "our DFT code", "energy_above_hull_meV_per_atom": 234, "magnetic_order": "none"}, "notes_on_the_results": {"notes": ["The remaining notes are on the crystal's structure and ground state.", "Its volume ends 6% smaller than in the measured structure from which it began. The calculation leaves out thermal and zero-point expansion."]}, "run_times": {"this_property": ["Our DFT code, r²SCAN+rVV10 single point with Bader charges (80 atoms, 48 k-points): 59 s on 16 vCPUs (AMD EPYC)."]}}